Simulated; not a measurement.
{"fragment": "SiI2CH2CHCH2", "formula": "SiC3H5I2", "face": "CoSi(100)", "about": "Part of a network of reactions for the thermal atomic layer deposition of CoSi on itself. The slab was cut from the crystal at rev-vdW-DF2's lattice (a = 4.419 Å), and is 7.5 Å thick, with its lowest 50% of atoms held and Co and Si outermost. In rev-vdW-DF2 it had the lowest surface energy, by only 1 to 3%, of 29 endings of 6 low-index faces that aren't polar, each in its smallest cell, at chemical potentials midway between those of the film's equilibria with its two neighbouring solids. In rev-vdW-DF2's tests of this slab with Cl, CO and an adatom, a finer k-mesh than the energies' moved an energy of adsorption by up to 0.008 eV (0.5%), a wider cell (where the site was the same) by 0.005 eV (0.3%), and more held layers by 0.01 eV (0.7%), where the percentages are of those energies' mean size. The clean slab has no moment in rev-vdW-DF2, but r²SCAN+rVV10 has a magnetic state that is 20 meV an atom lower, which isn't used.", "method": "Plane-wave PAW DFT. rev-vdW-DF2 made the structures and vibrations, from starts that learned potentials proposed, and r²SCAN+rVV10, optB88-vdW and RPBE are single points on those structures. optB88-vdW is close kin to rev-vdW-DF2, so their agreement shows little, and RPBE has no dispersion, so it binds large fragments too weakly. A star marks what is adsorbed. Each fragment is alone in its cell on a clean face, where a film that grows is crowded and rough. Energies are electronic, with no zero-point energy unless they say so. The slab is Co48Si48, with its lowest 48 atoms held, in a cell of 1.17 nm² by 25 Å, with a dipole correction. Its k-mesh is 2×2 shifted for structures and 3×3 for energies, which are extrapolated from a Gaussian smearing of 0.2 eV. Each energy had a search for lower electronic states. rev-vdW-DF2's also tested for a magnet, and the other methods have spin only where it found one. Free molecules and solids were relaxed in rev-vdW-DF2 too, in cells and meshes of their own, and each method has one cutoff for them and the slab. Atoms count as bonded within 1.22 times the sum of their covalent radii plus 0.1 Å, and hollows of different stacking aren't told apart. Wavenumbers are with the slab held still, so by the reduced mass the stretch of a bond to one of its atoms is too low, by up to about half where that atom is much the lighter.", "search": "The learned potential PET-MAD relaxed 64 starts, which were made by docking it at random sites. It then tried 32 changes to the lowest. Another learned potential relaxed 96 more starts. DFT relaxed 5 of the proposed structures.", "known_errors": ["Against 9 binding energies of H, O and small molecules on Ru, Rh and Ir, derived from measurements, the mean absolute error was 0.33 eV (29% of the mean size) in rev-vdW-DF2, 0.49 (43%) in r²SCAN+rVV10, 0.33 (29%) in optB88-vdW and 0.29 (25%) in RPBE. In rev-vdW-DF2, all of them were too strong. RPBE's error is mostly that of NH₃ and two alkanes, which it binds too weakly or not at all. In rev-vdW-DF2, 7 differences between them of over 0.2 eV (0.61 on average) were 25% off, and 100% had the right sign. So rev-vdW-DF2 missed our pass mark (0.2 eV and 25%, with differences under 50% off and 85% right in sign). Trends between faces are barely tested. No measured case had a halogen, a precursor or a large ligand, or was on Mo or a compound.", "A random 75 early fragments were searched again, about three times as hard and from another seed. In rev-vdW-DF2 that found a state over 0.1 eV lower (3% of a mean formation energy) in 6 of them, by at most 0.8 eV. The larger ones among them had had about 50 to 65 starts on PET-MAD, where later ones have 112."], "first_starts_that_became_something_else_on_PET-MAD": {"SiICH2CHCH2* + I*": 23, "SiCH2CHCH2* + 2 I*": 2, "cyclo[CH(CH2)CH2SiI]* + I*": 1}, "formation_energy_eV": {"reaction": "3 CH4(g) + SiH4(g) + 2 HI(g) → SiI2CH2CHCH2* + 6.5 H2(g)", "r²SCAN+rVV10": -1.41, "RPBE": 0.65, "signs": "differ, but only by RPBE's"}, "in_rev-vdW-DF2": {"bonded": "C to 1 Co (×2); Si to 1 Co; I to 1 Co", "bonds_to_the_slab_Å": {"C1–Co(s)": [2.02], "C4–Co(s)": [2.18], "Si9–Co(s)": [2.2], "I10–Co(s)": [2.65]}, "own_bonds_Å": {"C1–C4": 1.43, "C4–C6": 1.52, "C6–Si9": 1.93, "Si9–I10": 2.78, "Si9–I11": 2.52}, "bader_charge_e": -0.23, "bader_charges_e": {"C1": -0.14, "C4": -0.16, "C6": -0.62, "Si9": 1.36, "I10": -0.31, "I11": -0.5}, "work_function_eV": {"clean": 4.79, "with_it": 4.87}, "d_band_centre_of_the_bonded_atoms_when_clean_eV": -1.05, "largest_move_of_a_slab_atom_Å": 0.24, "wavenumbers_cm-1": "25 33 40 63 80 98 102 154 206 240 268 349 359 375 453 659 702 749 890 920 957 1029 1119 1161 1188 1331 1362 1430 2920 2961 2975 2993 3072", "structure_Å": "C1 0.00 0.00 2.11; H2 0.41 0.98 2.38; H3 -1.03 -0.15 2.44; C4 0.87 -1.13 2.10; H5 0.40 -2.09 2.36; C6 2.31 -0.99 2.56; H7 2.72 -0.02 2.23; H8 2.32 -0.98 3.66; Si9 3.51 -2.40 2.00; I10 5.85 -1.00 2.53; I11 3.50 -3.98 3.96; Co(s) 0.31 -0.34 0.14; Co(s) 3.42 -3.32 0.00; Co(s) 6.47 -0.32 0.04"}, "doubts": ["Some of these results are doubtful; see the notes after them."], "notes_on_the_results": {"doubts": ["It has a pose 0.41 eV lower in rev-vdW-DF2 that counts as broken, though its Si–I distance is only 3.29 Å, so its energy depends on where a bond is taken to end.", "In DFT 4 of its 5 starts didn't stay whole, and the lowest of those became SiICH2CHCH2* + I*, so this minimum may be a high and short-lived one, whose energy is no guide to how strongly the face binds it."]}, "run_times": ["a search for a fragment's poses with the learned potential PET-MAD (107 atoms): 470 s on 16 vCPUs (AMD EPYC).", "relaxations with a learned potential, and not DFT (107 atoms): 17 s on one shared H100.", "rev-vdW-DF2 relaxation of a slab, 6 runs (96 to 107 atoms): 26 to 240 s each on 16 vCPUs (AMD EPYC).", "rev-vdW-DF2 single point on a slab, with a search for lower electronic states, 3 runs (96 to 107 atoms): 18 to 799 s each on 16 vCPUs (AMD EPYC).", "r²SCAN+rVV10 single point on a slab, with a search for lower electronic states, 2 runs (96 to 107 atoms): 173 to 324 s each on 16 vCPUs (AMD EPYC, Intel Xeon).", "optB88-vdW single point on a slab, with a search for lower electronic states, 2 runs (96 to 107 atoms): 42 to 98 s each on 16 vCPUs (AMD EPYC).", "RPBE single point on a slab, with a search for lower electronic states, 2 runs (96 to 107 atoms): 36 to 70 s each on 16 vCPUs (AMD EPYC).", "rev-vdW-DF2 force constants of an adsorbate by finite differences in the DFT code, 2 runs (107 atoms): 566 to 972 s each on 16 vCPUs (AMD EPYC)."]}